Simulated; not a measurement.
{"formula": "Cr(SO4)2Br", "space_group": "C2/m", "property": "plasma frequency and Fermi velocity", "method": {"name": "r²SCAN+U+rVV10 (U = 1 eV on Cr)", "program": "The DFT code and BoltzTraP2 26.3.1", "known_error": "In our tests on 28 metals, its plasma frequencies missed the measured ones by 13% in the median and were mostly too high, most of all in the magnets Fe and FeSn, at 1.7 and 2.6 times the measured."}, "notes": ["BoltzTraP2 interpolated the bands from 490 irreducible k-points. The sums over the Fermi surface are at 300 K, without spin–orbit coupling. The plasma frequency is Drude's, unscreened. All electrons are taken to have one mean free path λ, which isn't calculated. Correlations that make electrons heavier are left out.", "These figures depend on the U, and this method can leave a real Mott insulator metallic.", "These are the figures of the magnetic order that is given, and can change much with that order.", "The remaining notes are on the crystal's structure and ground state.", "r²SCAN+U+rVV10 can choose the wrong magnetic order, or give one to a crystal that really has none."], "caution": "Some of these results are doubtful; see the notes after them.", "structure": {"cell": {"a": 7.997, "b": 5.08, "c": 9.331, "beta": 119.21}, "sites": [["Cr", "2a", 0, 0, 0], ["S", "4i", 0.4617, 0, 0.1849], ["Br", "2c", 0, 0, 0.5], ["O", "4i", 0.2643, 0, 0.0446], ["O", "4i", 0.4735, 0, 0.3445], ["O", "8j", 0.0636, 0.2647, 0.1688]], "relaxed_in": "r²SCAN+U+rVV10 (U = 1 eV on Cr)", "starting_structure": "a calculated one from the Alexandria database"}, "values": {"plasma_frequency_eV": 1.17, "rms_fermi_velocity_1e5_m_per_s": 1.69, "resistivity_times_mean_free_path_1e-16_ohm_m2": 62.3, "lowest_plasma_frequency_eV": 0.03, "highest_plasma_frequency_eV": 1.99, "resistivity_times_mean_free_path_along_best_axis_1e-16_ohm_m2": 21.4, "resistivity_times_mean_free_path_along_worst_axis_1e-16_ohm_m2": null}, "ground_state": {"method": "r²SCAN+U+rVV10", "program": "dft", "energy_above_hull_meV_per_atom": 124, "magnetic_order": "antiferromagnetic"}, "notes_on_the_results": {"notes": ["The plasma frequency is 1.99 eV along b, 0.34 along c and 0.03 normal to the bc plane, with a root mean square of 1.17. On their own k-mesh, these sums have 0.25 states per eV and atom at the Fermi level.", "The resistivity times λ is 21.4 × 10⁻¹⁶ Ω m² along b, 731 along c and 41000 normal to the bc plane, with a harmonic mean of 62.3. A product of over 999 isn't given as a value, since it is only rough, and the k-mesh's noise can make it far too low.", "A plasma frequency under 0.2 eV may be mostly the k-mesh's noise.", "Its free electrons move almost only along one direction. Such a metal often opens a gap by a Peierls distortion, which needs a larger cell or less symmetry than the relaxation allows.", "The remaining notes are on the crystal's structure and ground state.", "The crystal's relaxation moved far from the starting structure.", "Another structure of this formula, one from Alexandria in space group P-1, lies 113 meV per atom below the crystal.", "The ground state's Fermi level lies about 0.4 eV below a gap of about 0.4 eV, with 2 holes between them for every 24 atoms.", "The crystal comes out as a metal with its U, which suits insulators: a U favours moments, and an order of charges or orbitals that would open a gap can be missed."]}, "run_times": {"this_property": ["r²SCAN+U+rVV10 single point with band energies, 5 runs (24 atoms, 270 k-points, spin-polarised): from 19 s (bands at 72 k-points) to 72 s (bands at 490 k-points) on 16 vCPUs, summing to 4.0 min.", "BoltzTraP2, band interpolation and Boltzmann transport, 3 runs (24 atoms, 10 bands): from 3 s (72 irreducible k-points) to 3 s (490 irreducible k-points) on 4 vCPUs (Intel Xeon), summing to 9 s.", "Together these used 65 vCPU-minutes."]}}